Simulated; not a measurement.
{"formula": "KGdP4O12", "space_group": "P2_1", "property": "magnetic ground state among collinear orders", "method": {"name": "r²SCAN", "program": "dft", "known_error": "On compounds whose moments are Gd's in our tests, it told rightly whether a magnet has a net moment or is an antiferromagnet in 74 of 88, and gave a net moment to 14 of the 68 antiferromagnets. Its competing phases and elements may have used any of our builds. Put on one zero, their energies agreed within 0.13 meV per atom in nine of ten, but about one magnetic run in fifty ended in another state."}, "notes": ["The moments are spins alone, and a site's is that within a sphere whose radius is about 0.4 of its atom's shortest bond.", "This is the lowest state found from ten collinear starts.", "The gap in r²SCAN is typically 20 to 30% too narrow, by our tests."], "caution": "Some of these results are doubtful; see the notes after them.", "structure": {"cell": {"a": 7.262, "b": 8.377, "c": 7.925, "beta": 91.75}, "sites": [["K", "2a", 0.2321, -0.0005, 0.28], ["Gd", "2a", 0.2637, 0.3146, 0.7572], ["P", "2a", 0.0644, 0.9388, 0.9033], ["P", "2a", 0.1174, 0.5673, 0.3995], ["P", "2a", 0.4, 0.7332, 0.9003], ["P", "2a", 0.4989, 0.4642, 0.3803], ["O", "2a", 0.0299, 0.7219, 0.3519], ["O", "2a", 0.038, 0.4286, 0.278], ["O", "2a", 0.0714, 0.41, 0.9628], ["O", "2a", 0.1101, 0.5106, 0.5768], ["O", "2a", 0.1818, 0.0831, 0.9272], ["O", "2a", 0.188, 0.7823, 0.8847], ["O", "2a", 0.3261, 0.5774, 0.3431], ["O", "2a", 0.3325, 0.0656, 0.6141], ["O", "2a", 0.4147, 0.5715, 0.8252], ["O", "2a", 0.4669, 0.3634, 0.5316], ["O", "2a", 0.4701, 0.7625, 0.0763], ["O", "2a", 0.4908, 0.3575, 0.2141]], "relaxed_in": "r²SCAN", "starting_structure": "a calculated one from the Materials Project"}, "values": {"magnetic_order": "ferromagnetic", "kind_of_order_is_decided_in_this_method": false, "net_moment_μB_per_formula_unit": 7.0, "magnetisation_T": 0.34, "site_moments_μB": {"Gd": 6.88}}, "ground_state": {"method": "r²SCAN", "program": "dft", "energy_above_hull_meV_per_atom": 0}, "notes_on_the_results": {"notes": ["The lowest orders that were compared lie within 1 meV per magnetic atom of each other, so in this method the crystal would order only below about 10 K, if at all, unless other pairs of spins couple more strongly.", "The magnetic order is undecided, since the lowest states are too close to rank with confidence. One of them has opposed spins and no net moment, and the values are for another."]}}